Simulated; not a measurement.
{"material": "amorphous Ge₂₃Sb₂₀S₃₈Te₁₉", "nominal_atomic_percent": {"Ge": 23.0, "S": 38.0, "Sb": 20.0, "Te": 19.0}, "how_its_cells_were_made": "A learned potential (a NEP) cooled 6 melts of about 100 atoms (starting temperature 1200 K) at 0.7 K/ps, under 0.3 GPa, and another, PET-MAD, annealed them. VASP, in r²SCAN+rVV10 without spin, then relaxed each glass's atoms and volume at 0 K. The melts were cooled under a load, which was chosen to bring six trial glasses near their measured densities. So fast a quench leaves more disorder than a real glass has, and the composition may really crystallise or unmix.", "cell": "Number 1 of 6. One cell's values scatter about the glass's.", "atoms_in_the_cell": {"Ge": 23, "S": 38, "Sb": 20, "Te": 19}, "structure": {"method": "A learned potential's quench, last relaxed in r²SCAN+rVV10 by our DFT code.", "cubic_cell_side_angstrom": 14.365, "positions_angstrom": {"Ge": [[8.66, 2.37, 13.03], [8.4, 11.35, 4.34], [0.07, 5.79, 13.66], [12.06, 3.0, 12.58], [5.11, 2.91, 3.16], [2.79, 11.73, 8.29], [1.44, 4.35, 6.64], [9.01, 13.04, 11.77], [9.43, 11.83, 7.42], [6.53, 6.89, 2.54], [9.91, 14.11, 8.09], [5.63, 5.52, 8.4], [10.28, 12.54, 0.78], [7.58, 9.94, 1.08], [10.61, 10.26, 8.87], [1.18, 7.8, 1.68], [2.99, 2.76, 4.35], [14.27, 6.91, 5.08], [7.29, 10.05, 11.93], [5.85, 8.85, 4.04], [0.67, 3.13, 3.37], [10.75, 9.69, 11.3], [12.78, 0.7, 1.65]], "S": [[2.47, 2.59, 0.84], [3.41, 4.52, 5.65], [6.84, 7.9, 0.53], [7.75, 11.54, 10.36], [7.27, 11.34, 13.76], [10.73, 11.43, 5.6], [4.02, 12.68, 13.67], [5.16, 4.17, 11.65], [11.85, 0.31, 7.1], [0.91, 6.5, 7.04], [11.17, 5.07, 12.66], [3.13, 0.84, 5.56], [6.18, 6.49, 6.46], [14.22, 3.25, 5.57], [5.53, 1.13, 1.88], [13.78, 9.1, 5.08], [5.57, 3.34, 8.13], [1.2, 6.21, 3.47], [8.16, 3.8, 0.34], [8.54, 3.41, 11.03], [7.93, 8.88, 5.01], [7.35, 11.9, 6.62], [0.29, 0.66, 3.15], [1.74, 3.22, 8.56], [10.09, 0.07, 10.26], [8.82, 14.01, 4.19], [12.12, 12.83, 2.18], [7.37, 6.32, 9.56], [8.29, 1.19, 7.56], [10.63, 1.42, 13.42], [12.66, 11.26, 8.71], [12.35, 8.12, 11.22], [4.34, 12.18, 9.84], [3.7, 6.31, 9.2], [3.69, 11.56, 6.23], [8.98, 8.59, 12.15], [12.21, 6.05, 5.08], [2.08, 6.33, 0.06]], "Sb": [[3.32, 10.49, 0.3], [9.86, 5.73, 0.67], [6.72, 8.83, 7.24], [8.7, 1.52, 2.46], [7.27, 5.42, 11.84], [5.91, 2.12, 10.46], [11.4, 8.39, 4.99], [10.97, 6.24, 10.41], [12.2, 4.68, 2.04], [4.32, 8.67, 9.42], [12.88, 12.51, 6.58], [6.98, 0.25, 5.7], [13.31, 4.89, 9.34], [2.56, 12.86, 11.66], [4.04, 9.08, 6.05], [4.73, 2.42, 14.14], [3.15, 1.28, 7.97], [13.84, 3.26, 0.12], [2.11, 0.13, 1.45], [13.96, 11.34, 0.43]], "Te": [[5.88, 11.12, 2.71], [1.03, 13.65, 8.47], [0.19, 14.02, 13.71], [4.71, 5.16, 1.81], [10.46, 7.96, 7.68], [10.01, 10.08, 1.91], [1.67, 9.5, 9.03], [8.84, 6.07, 3.35], [5.06, 8.64, 12.13], [6.89, 0.51, 13.02], [1.26, 10.06, 12.77], [3.23, 1.42, 11.64], [7.36, 3.0, 4.53], [12.99, 7.63, 0.53], [11.61, 11.78, 12.62], [0.81, 5.87, 11.17], [1.68, 11.46, 2.45], [11.22, 2.36, 3.53], [12.6, 2.34, 10.17]]}}, "density": {"method": "The volume that VASP's r²SCAN+rVV10 gave after the learned potential's quench.", "known_error": "It was about 4% under the measured density in 32 chalcogenide glasses and films.", "g_per_cm3": 4.34}, "thermal_conductivity": {"method": "Calculated by the harmonic theory of Allen and Feldman, in r²SCAN+rVV10 without spin, by our plane-wave PAW DFT code. That relaxed the cell's atoms again at its volume, to 0.003 eV/Å, and found its force constants by perturbation theory, at 300 eV and Γ. They were interpolated to 4×4×4 wavevectors, with the long-ranged forces of the Born charges. A mode's diffusivity sums its couplings to the others by the heat flux, and we gave that sum's delta function a Gaussian's standard deviation of 0.44 meV, which is four spacings of the lower half of the modes. The modes have Bose–Einstein statistics, and the structure is frozen at every temperature. Anharmonicity, the long free paths of sound waves, any electrons' heat and a film's interfaces are left out.", "known_error": "It usually reads low, and it failed its check on changes. For about 35 chalcogenide glasses and films at room temperature, it gave a median of about 0.75 of the measured value, and 0.6 to 1.15 for eight in ten. Most bulk selenides read about 0.7, as did Ge₂Sb₂Te₅, the best-measured film, while one laboratory's films and two Te-rich glasses mostly read high. It followed the changes among bulk Ge–Ga–Se glasses, but among like tellurides it did worse than assuming none. Other temperatures are unchecked, and many such glasses soften or crystallise below 600 K.", "at_300_k_w_per_m_k": 0.164, "along_x_y_and_z_at_300_k_w_per_m_k": [0.155, 0.165, 0.171], "by_temperature_w_per_m_k": {"100 K": 0.145, "150 K": 0.155, "200 K": 0.16, "250 K": 0.162, "300 K": 0.164, "400 K": 0.165, "500 K": 0.166, "600 K": 0.166}}, "dielectric_response": {"method": "Perturbation theory in r²SCAN+rVV10 by our DFT code, on one shifted k-point, with the ions' part from the harmonic modes at Γ. One soft mode can dominate that part in a cell.", "known_error": "These weren't checked against measurements, and defect levels in a quenched cell's gap can inflate them. In 99 chalcogenide cells the electronic constant was a median 6% above that of a method in VASP, and the static one 9%. In this cell, the program warned that the k-points may be too few for this response.", "electronic_dielectric_constant": 10.7, "static_dielectric_constant": 24.4, "mean_born_charges_e": {"Ge": 2.39, "S": -2.07, "Sb": 2.8, "Te": -1.7}}, "run_times": ["r²SCAN+rVV10 relaxation, perturbation theory with a field and Allen–Feldman sums in our DFT code (100 atoms): 882 s on 16 vCPUs (AMD EPYC)."]}